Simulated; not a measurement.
{"formula": "Y4SbTe3", "space_group": "Cmmm", "property": "electric field gradients and quadrupole couplings", "method": {"name": "r²SCAN+rVV10", "program": "dft", "known_error": "In our tests on 74 crystals, 83 quadrupole couplings of various elements lay typically 10% from the measured ones, and within 25% four times in five, though small ones can be far off."}, "notes": ["The gradients are for atoms at rest. Vzz is the tensor's principal value of largest size. A coupling is the size of eQVzz/h, for the isotope's tabulated quadrupole moment Q (Stone, IAEA, INDC(NDS)-0833, 2021). A site's number counts its element's sites in the structure's order.", "Spin–orbit coupling is left out, which can move the gradients at and beside Sb and Te. In our tests it moved some heavy elements' by next to nothing, and Bi's in Bi₂Se₃ by over half."], "caution": "Some of these results are doubtful; see the notes after them.", "values": {"sites": {"Y1": {"Vzz_1e21_V_per_m2": 2.06, "asymmetry": 0.18}, "Y2": {"Vzz_1e21_V_per_m2": -1.8, "asymmetry": 0.04}, "Sb": {"Vzz_1e21_V_per_m2": -0.97, "asymmetry": 0.25, "Vzz_axis": "along c", "isotope": "121Sb", "quadrupole_coupling_size_MHz": 12.7, "highest_NQR_line_MHz": 3.77}, "Te1": {"Vzz_1e21_V_per_m2": -1.48, "asymmetry": 0.63}, "Te2": {"Vzz_1e21_V_per_m2": -1.19, "asymmetry": 0.64}}}, "structure": {"cell": {"a": 8.694, "b": 12.319, "c": 4.351}, "sites": [["Y", "4g", 0.2591, 0, 0], ["Y", "4j", 0, 0.2555, 0.5], ["Sb", "2c", 0.5, 0, 0.5], ["Te", "2d", 0, 0, 0.5], ["Te", "4e", 0.25, 0.25, 0]], "relaxed_in": "r²SCAN+rVV10", "starting_structure": "a calculated one from the Alexandria database"}, "ground_state": {"method": "r²SCAN+rVV10", "program": "dft", "energy_above_hull_meV_per_atom": 10, "magnetic_order": "none"}, "notes_on_the_results": {"notes": ["At Sb, a coarser mesh of k-points changes the gradient by 15%.", "By Löwdin's projections, Sb's p orbital along the axis of Vzz holds 1.33 electrons, and the two across it 1.33 each on average. These counts move charge from anions to cations, so they compare only between sites with like neighbours, and to about 0.03 electron. In our tests an imbalance of under 0.2 electron followed the gradient poorly.", "At Y1, Y2, Te1 and Te2, a coarser mesh of k-points may change the gradient by up to a quarter, or by 0.04 × 10²¹ V/m² where it is small."]}, "run_times": {"this_property": ["r²SCAN+rVV10 single point with electric field gradients, 2 runs (8 atoms): 21 s (864 k-points) and 28 s (1,920 k-points) on 16 vCPUs (Intel Xeon).", "r²SCAN+rVV10 single point (8 atoms, 384 k-points): 20 s on 16 vCPUs (Intel Xeon).", "Together these used 18 vCPU-minutes."]}}